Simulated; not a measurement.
{"formula": "C5H9N2O8Y", "space_group": "C222_1", "property": "Bader charges", "method": {"name": "r²SCAN+rVV10, with Bader's analysis of the density", "program": "our DFT code", "known_error": "In our tests on over 100 crystals, our DFT code's and VASP's mean charges of an element differed by 0.01 e in the median, and by about 0.3 e at most, in perchlorates, where our DFT code's match a calculation with all the electrons."}, "notes": ["Sites are numbered by element in the order of the structure's list, and are given only where an element's atoms differ by 0.05 e or more.", "A Bader charge is not an oxidation state: in a salt it's usually smaller, and in an alloy it also counts how the atoms share the space.", "Our own script averages the atoms' charges, and gives any maximum of the density on a bond between two like atoms of a non-metal or metalloid to those atoms.", "The remaining notes are on the crystal's structure and ground state.", "The gap in r²SCAN+rVV10 is typically 20 to 30% too narrow, by our tests."], "values": {"mean_charges_e": {"N": -1.34, "H": 0.28, "Y": 2.37, "C": 1.64, "O": -1.3}, "charges_of_unlike_sites_e": {"H1": 0.08, "H2": 0.18, "H3": 0.06, "H4": 0.5, "H5": 0.06, "H6": 0.52, "C1": 1.74, "C2": 1.31, "C3": 1.72, "C4": 1.73}, "mean_basin_volumes_Å3": {"N": 17.5, "H": 4.6, "Y": 12.0, "C": 6.5, "O": 15.5}}, "structure": {"cell": {"a": 6.623, "b": 18.414, "c": 8.37}, "sites": [["N", "8c", 0.1401, 0.0604, 0.3333], ["H", "4a", 0.2567, 0, 0], ["H", "4b", 0, 0.1524, 0.25], ["H", "4b", 0, 0.8132, 0.25], ["H", "8c", 0.1586, 0.0054, 0.3275], ["H", "8c", 0.1954, 0.2101, 0.0503], ["H", "8c", 0.237, 0.0911, 0.3996], ["Y", "4b", 0, 0.3568, 0.25], ["C", "4a", 0.4234, 0, 0], ["C", "4b", 0, 0.0933, 0.25], ["C", "4b", 0, 0.873, 0.25], ["C", "8c", 0.2297, 0.2565, 0.971], ["O", "8c", 0.0141, 0.4495, 0.0699], ["O", "8c", 0.1651, 0.0951, 0.7738], ["O", "8c", 0.1748, 0.3183, 0.0161], ["O", "8c", 0.1787, 0.2559, 0.3426]], "relaxed_in": "r²SCAN+rVV10", "starting_structure": "a measured one from the Crystallography Open Database"}, "ground_state": {"method": "r²SCAN+rVV10", "program": "our DFT code", "energy_above_hull_meV_per_atom": 124, "magnetic_order": "none"}, "notes_on_the_results": {"notes": ["The basins leave out 4% of the cell, where the density is under 0.001 electrons per bohr³."]}, "run_times": {"this_property": ["Our DFT code, r²SCAN+rVV10 single point with Bader charges (50 atoms, 72 k-points): 41 s on 16 vCPUs (AMD EPYC)."]}}